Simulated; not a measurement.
{"formula": "AgCo2S4", "space_group": "Fd-3m", "property": "vacancy", "of": {"defect": "Ag vacancy", "charge": 0}, "method": {"name": "r²SCAN supercell, relaxed in a fixed cell", "program": "dft", "known_error": "In 25 pure metals the vacancy's energy was 0.3 eV from the measured one on average and up to 1.1 eV off; no alloy or metallic compound was checked, and of magnetic compounds only two oxides, whose O vacancies were 0.3 and 0.9 eV too high."}, "notes": ["It is in a supercell of 56 atoms that repeats every 9.7 Å.", "In the compound the chemical potential of Ag is at most its element's, and wherever it is lower, the vacancy costs less by as much."], "structure": {"origin_choice": 2, "cell": {"a": 9.707}, "sites": [["Ag", "8a", 0.125, 0.125, 0.125], ["Co", "16d", 0.5, 0.5, 0.5], ["S", "32e", 0.2684, 0.2684, 0.2684]], "relaxed_in": "r²SCAN", "starting_structure": "a calculated one, made by putting other elements into a structure from the Materials Project or the Crystallography Open Database and relaxing it with the learned potential PET-OMat"}, "values": {"formation_energy_with_its_atom_put_in_its_element_eV": 1.18, "the_same_with_no_atom_moved_eV": 1.27, "element_as": "fcc Ag (space group Fm-3m)", "change_of_net_moment_muB": 0.0}, "ground_state": {"method": "r²SCAN", "program": "dft", "energy_above_hull_meV_per_atom": 29, "magnetic_order": "none"}, "notes_on_the_results": {"notes": ["Relaxing moves the nearest atoms: 4 S by 0.08 Å inwards.", "A learned potential (PET-OMat) gave DFT its first guess, and found no other low minimum by pushing the atoms around this vacancy."]}, "run_times": {"this_property": ["The learned potential PET-OMat, relaxations of a supercell with a vacancy (55 atoms, 1 defect position): 32 s on 16 vCPUs (Intel Xeon).", "r²SCAN relaxation in a fixed cell, 2 runs (3×3×3 k-mesh, 4 steps): 11 s (55 atoms) and 13 s (56 atoms) on 16 vCPUs (AMD EPYC).", "r²SCAN single point, 3 runs (55 atoms): from 27 s (3×3×3 k-mesh, spin-polarised) to 62 s (256 k-points) on 16 vCPUs (Intel Xeon), summing to 2.1 min.", "r²SCAN single point, 3 runs: from 6 s (14 atoms, 108 k-points) to 44 s (55 atoms, 3×3×3 k-mesh) on 4 vCPUs (Intel Xeon), summing to 69 s.", "Together these used 53 vCPU-minutes.", "Its runs, timed or not, include those on the perfect crystal, but not any shared ones behind its element's energy."]}}